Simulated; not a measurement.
{"formula": "Y(SeO3)F", "space_group": "P2_1/m", "property": "doping limits", "method": {"name": "r²SCAN supercells of the charged native defects, at one k-point, corrected for their size, and set against HSE06's band edges", "program": "VASP 6.6.1, with our DFT code for the band edges and the permittivity, and pydefect 0.10.1 for the correction", "known_error": "Where two crystals' limits differed by 0.75 eV or more, the one with the lower value had reached the higher measured carrier density in 26 of 26 p-type pairs, mostly against three oxides, and 36 of 47 n-type ones, and in wide gaps the limits can be too hopeful by 0.7 eV or more."}, "notes": ["The limits are from vacancies of Y, Se, O and F; the vacancy of a whole SeO₃ ion; interstitial Y, Se, O and F; the antisites F on O, F on Y, F on Se, O on Y, O on Se, Y on F, Y on O, Se on F, Se on O, Se on Y, O on F and Y on Se. Net charges are in brackets, with any spin. With its electrons paired, each is taken at its usual charges, or, if it has none, at growing charges of both signs, up to one that is too great for it, and beyond 4 only as far as its ions' full charges lead. Unpaired electrons are tried where one of those states has a level for them. A listed state needn't be the defect's stable one anywhere in the gap, and at a high charge may include carriers that the host traps beside it. No molecular ion was calculated as an interstitial. The supercell has 48 atoms, and its images lie 9.6 Å apart. There, at one mean-value k-point, away from Γ, VASP relaxed 137 defect structures with PBEsol, and then, with r²SCAN, each defect's best at each charge that it held. A relaxation stops, often at its first step in the second functional, once it is predicted to gain under 4 meV more in the first or 8 meV in the second, and that gain is counted. One that runs out of steps may have up to 50 meV left. The size correction (after Kumagai and Oba) uses a static permittivity of 4.9 to 10.1 by axis.", "A limit is the Fermi level at which the first of these native defects costs nothing, and says nothing of whether a dopant dissolves or is shallow. The growth may be as rich in F as the element is at 0 K, and isn't limited by the hot gas.", "The remaining notes are on the crystal's structure and ground state.", "A real form can lie above another if it is made at high pressure or temperature. DFT can also misrank two forms, as r²SCAN puts rutile above anatase, and hcp Co above bcc.", "The gap in r²SCAN is typically 20 to 30% too narrow, by our tests."], "caution": "Some of these results are doubtful; see the notes after them.", "values": {"host_band_gap_eV": 5.5, "p_type_limit_above_valence_band_eV": 0.74, "n_type_limit_below_conduction_band_eV": 2.26, "growth_for_these_limits": "the best for each doping", "are_only_lower_bounds": true}, "structure": {"cell": {"a": 4.387, "b": 7.013, "c": 6.562, "beta": 95.62}, "sites": [["Y", "2e", 0.0397, 0.25, 0.1326], ["Se", "2e", 0.8175, 0.25, 0.6486], ["O", "2e", 0.0777, 0.25, 0.4796], ["O", "4f", 0.0564, 0.574, 0.1806], ["F", "2e", 0.5392, 0.25, 0.1412]], "relaxed_in": "r²SCAN", "starting_structure": "a calculated one from the Materials Project"}, "ground_state": {"method": "r²SCAN", "program": "our DFT code", "energy_above_hull_meV_per_atom": 11, "magnetic_order": "none"}, "notes_on_the_results": {"notes": ["Aligned by the mean electrostatic potential, HSE06's valence-band top lies 0.60 eV below r²SCAN's, and its conduction-band bottom 0.46 eV above r²SCAN's, whose gap is 4.44 eV with the supercell's settings. The chemical potentials are bounded by the crystal's competing phases, calculated in our DFT code with r²SCAN at 0 K, and by O₂ at 1000 K and 1 bar, with free energies from CODATA and the NIST-JANAF tables. Any lower form of its own formula is ignored. These energies put the crystal 11 meV per atom above its competing phases of other formulas, which is within the functional's error, so it is taken as level with them, which narrows the chemical potentials' range or fixes them.", "p-type limit: 0.74 eV, counted from the valence-band top into the gap. With the Fermi level there, interstitial Y (3+) and the O vacancy (2+) cost nothing. This is with chemical potentials, counted from the elements at 0 K, of −8.60 eV for Y, −0.51 eV for Se, −1.10 eV for O and −3.12 eV for F, in equilibrium with O₂ gas at 1000 K and 1 bar, solid YF₃ from the Materials Project and solid Y₃(SeO₃)₄F (structure by analogy).", "In that growth, with the Fermi level at the valence-band top, the formation energies, in the order in which the donors would pin it, are −2.22 eV for interstitial Y (3+), −1.48 eV for the O vacancy (2+), −0.58 eV for F on O (+), −0.28 eV for the F vacancy (+), −0.47 eV for Se on F (3+), −0.15 eV for the O vacancy (+, spin 1/2), −0.09 eV for Se on O (4+), −0.04 eV for the SeO₃ vacancy (2+), 0.15 eV for interstitial Y (2+, spin 1/2), 0.66 eV for Se on Y (3+), 0.58 eV for Se on O (2+), 0.77 eV for Se on F (2+, spin 1/2), 2.08 eV for Se on Y (2+, spin 1/2), 1.78 eV for Se on Y (+), 1.99 eV for Se on F (+), 2.33 eV for Se on O (+, spin 1/2), 7.44 eV for F on Se (3+), 3.17 eV for the SeO₃ vacancy (+, spin 1/2), 9.17 eV for F on Y (2+), 7.07 eV for F on Se (+) and 7.27 eV for O on Y (+). Where a defect costs more at a greater charge, by these energies it never takes that charge with the Fermi level in the gap. For interstitial Se (6+), interstitial Se (4+), a lower form of F on Y (2+), F on Y (4+), F on Y (+), O on Y (3+), Y on F (2+), Y on F (4+), Y on F (3+), Y on F (+), Y on O (+), Y on O (3+), Y on O (5+), Se on F (5+) and Se on O (6+) there is only a rough estimate from PBEsol, by which each would pin the Fermi level later. Interstitial Y (3+) has 6 O at 2.28 to 2.47 Å and 1 F at 2.30 Å, and 3 O atoms have moved 0.7 to 0.9 Å off their sites.", "n-type limit: 2.26 eV, counted from the conduction-band bottom into the gap. With the Fermi level there, interstitial F (−) costs nothing. This is with chemical potentials, counted from the elements at 0 K, of −7.94 eV for Y, 0.00 eV for Se, −1.42 eV for O and −3.33 eV for F, in equilibrium with elemental Se, solid YF₃ from the Materials Project, solid Y₃(SeO₃)₄F (structure by analogy) and solid Y₃O₂F₅ (structure by analogy). The limit depends on how stable solid Y₃(SeO₃)₄F and solid Y₃O₂F₅ really are, for which only a predicted structure was used.", "In that growth, with the Fermi level at the conduction-band bottom, the formation energies, in the order in which the acceptors would pin it, are −2.26 eV for interstitial F (−), −1.81 eV for O on F (−), −3.24 eV for interstitial O (2−), −3.23 eV for the Y vacancy (3−), −1.54 eV for Se on O (2−), −0.43 eV for interstitial O (−, spin 1/2), −0.42 eV for Se on F (−), −1.43 eV for O on Y (4−, spin 1/2), −0.82 eV for O on Y (3−), 0.05 eV for the Y vacancy (2−, spin 1/2), 0.28 eV for Y on Se (−), 0.55 eV for Se on O (−, spin 1/2), 1.61 eV for O on Y (2−, spin 1/2), 2.03 eV for O on Se (2−), 2.48 eV for F on Y (2−), 1.59 eV for the F vacancy (−), 3.53 eV for F on Se (2−, spin 1/2), 3.99 eV for O on Se (−, spin 1/2), 5.30 eV for O on Y (−), 6.36 eV for F on Se (−, spin 1) and 6.62 eV for F on Y (−, spin 1/2). For the Se vacancy (4−), F on Y (4−), F on Y (3−), F on Se (3−), F on Se (5−), O on Y (5−), a lower form of O on Se (2−), O on Se (4−), O on Se (6−), Y on F (2−), Y on F (4−), Y on O (−), Y on O (3−), Se on F (3−) and Se on O (4−) there is only a rough estimate from PBEsol, by which each would pin the Fermi level later. Interstitial F (−) has 2 Y at 2.27 Å, 1 F at 2.40 Å, 1 Se at 2.74 Å and 2 O at 2.75 Å, and one F atom has moved 1.2 Å away from it.", "HSE06 often falls short in a gap this wide. DD-RSH-CAM, a hybrid whose exact exchange follows the crystal's screening in r²SCAN, puts the band edges 7.7 eV apart, by our DFT code and without spin–orbit coupling. In oxides that is often 0.5 eV or more too wide. With its edges in place of HSE06's, the same defects would give a p-type limit of 2.10 eV and an n-type limit of 3.08 eV. That can't be trusted across so large a difference, but the limits from HSE06 are probably too hopeful.", "Interstitial F (+), F on Se (2+), O on Se (2+), O on Se (+), Se on O (3+) and Se on Y (4+) are left out, since each doesn't hold that charge here, and takes electrons from the valence band or from distant atoms. The F vacancy (2−) is left out, since it doesn't hold that charge here, and gives electrons to the conduction band or to distant atoms. Whether a defect holds a charge was tested only in PBEsol or r²SCAN, so a state that is left out might be held with the Fermi level between r²SCAN's band edge and HSE06's. A hole or an electron in a wide orbital that is made of a band's own states is taken to move with that band's edge from r²SCAN to HSE06. The formation energies above include that change, which is 1.20 eV for F on Y (2+) and 0.60 eV for Se on Y (2+, spin 1/2).", "The remaining notes are on the crystal's structure and ground state.", "Another structure of this formula, one from the Materials Project in space group P2_1/c, lies 7 meV per atom below the crystal."]}, "run_times": {"this_property": ["Our DFT code, r²SCAN single point (12 atoms, 48 k-points): 6 s on 4 vCPUs (Intel Xeon 6975P-C).", "Our DFT code, HSE06 single point with band energies (12 atoms, 24 k-points, bands at 3 k-points): 42 s on 16 vCPUs (Intel Xeon).", "Our DFT code, r²SCAN single point with band energies (12 atoms, 84 k-points, bands at 4 k-points): 10 s on 4 vCPUs (Intel Xeon 6975P-C).", "Our DFT code, r²SCAN DFPT Γ-point phonons, permittivity and Born charges with their ground state (12 atoms, 48 k-points, further k-points of its own for the field's response): 40 s on 4 vCPUs (AMD EPYC 9R45).", "pydefect, finite-size charge corrections, 182 runs: 2 to 4 s each on 4 vCPUs, summing to 6.3 min.", "Our DFT code, r²SCAN DFPT permittivity and Born charges with their ground state (12 atoms, 48 k-points, further k-points of its own for the field's response): 23 s on 4 vCPUs (Intel Xeon).", "Our DFT code, RPA@r²SCAN dielectric matrix at one q-point with its ground state (12 atoms, 2 k-points, 838 empty bands, 150 eV screening cutoff): 14 s on 16 vCPUs (Intel Xeon).", "Our DFT code, DD-RSH-CAM single point (12 atoms, 24 k-points): 31 s on 16 vCPUs (Intel Xeon).", "Our DFT code, DD-RSH-CAM's screened stand-in single point with band energies (12 atoms, 24 k-points, bands at 3 k-points): 68 s on 16 vCPUs (Intel Xeon).", "Its runs, timed or not, include those on the perfect crystal, and any on an element, but not those behind its hull of competing phases."]}}